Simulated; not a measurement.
{"formula": "Y3Co13B2", "space_group": "P6/mmm", "property": "Bader charges", "method": {"name": "r²SCAN, with Bader's analysis of the density", "program": "our DFT code", "known_error": "In our tests on over 100 crystals, our DFT code's and VASP's mean charges of an element differed by 0.01 e in the median, and by about 0.3 e at most, in perchlorates, where our DFT code's match a calculation with all the electrons."}, "notes": ["A Bader charge is not an oxidation state: in a salt it's usually smaller, and in an alloy it also counts how the atoms share the space.", "Our own script averages the atoms' charges, and gives any maximum of the density on a bond between two like atoms of a non-metal or metalloid to those atoms.", "Electrons between the atoms, as in an electride, count as an atom's unless the density has a maximum there.", "The remaining notes are on the crystal's structure and ground state.", "r²SCAN puts the magnetic metals Cr, Fe and Co too low in energy beside many of their compounds, so one that has been made can seem unstable, most of all where that element is among its competing phases.", "r²SCAN can give a metal moments that are too large, or that the real one lacks, and can choose the wrong order."], "structure": {"cell": {"a": 5.006, "c": 10.611}, "sites": [["Y", "1a", 0, 0, 0], ["Y", "2e", 0, 0, 0.3199], ["Co", "3g", 0.5, 0, 0.5], ["Co", "4h", "1/3", "2/3", 0.3218], ["Co", "6i", 0.5, 0, 0.137], ["B", "2c", "1/3", "2/3", 0]], "relaxed_in": "r²SCAN", "starting_structure": "a calculated one from the Materials Project"}, "values": {"mean_charges_e": {"Y": 1.67, "Co": -0.3, "B": -0.52}, "mean_basin_volumes_Å3": {"Y": 14.0, "Co": 13.2, "B": 8.4}}, "ground_state": {"method": "r²SCAN", "program": "our DFT code", "energy_above_hull_meV_per_atom": 52, "magnetic_order": "ferromagnetic"}, "run_times": {"this_property": ["Our DFT code, r²SCAN single point with Bader charges (18 atoms, 600 k-points, spin-polarised): 75 s on 16 vCPUs (AMD EPYC)."]}}